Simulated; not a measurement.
{"formula": "InGa2Sb3", "space_group": "Cc", "property": "point defect", "of": {"defect": "In on Ga's site", "site": ["Ga", "4a", 0.4995, 0.246, 0.9993]}, "method": {"name": "r²SCAN+rVV10 supercell at one k-point, searched from several starting structures in PBEsol, corrected for its size, and set against HSE06's band edges", "program": "VASP 6.6.1, with our DFT code for the band edges and the permittivity, and pydefect 0.10.1 for the correction", "known_error": "This sort of defect wasn't checked systematically, but donors' levels deeper than 0.1 eV were 0.4 eV from measured ones on average, and anion vacancies' 0.6 eV; formation energies were 0.5 eV off for Schottky and Frenkel pairs, nearly all in halides, and a like calculation of neutral oxygen vacancies was 0.8 eV off."}, "notes": ["Charges from +2 to −2 were calculated, in a supercell of 48 atoms whose images lie 11.7 Å apart. There, at one mean-value k-point, away from Γ, VASP relaxed 18 defect structures with PBEsol, and then, with r²SCAN+rVV10, the best at each charge that the defect held. A relaxation stops, often at its first step in the second functional, once it is predicted to gain under 4 meV more in the first or 8 meV in the second, and that gain is counted. One that runs out of steps may have up to 50 meV left. The size correction (after Kumagai and Oba) uses a static permittivity of 14.4 to 15.1 by axis, from our DFT code's perturbation theory with r²SCAN. That functional gives this crystal a direct gap of only 0.32 eV, so the permittivity is a rough one, from a coarse k-mesh that avoids the points of high symmetry. Of two sites it is on the one that is lowest at a charge of 0, by 0.03 eV in PBEsol. Its other charges were started only there, and on another site its levels may differ.", "An electron that might trap itself beside it wasn't sought. Only the nearest neighbours are listed, so longer bonds may be left out.", "The remaining notes are on the crystal's structure and ground state.", "The ground state's two gaps alone don't show whether spin–orbit coupling has inverted the bands.", "With spin–orbit coupling a gap in r²SCAN+rVV10 is usually too narrow, unless the bands are inverted, so it needn't be nearer the real one than the gap without."], "caution": "Some of these results are doubtful; see the notes after them.", "structure": {"cell": {"a": 7.64, "b": 13.249, "c": 7.629, "beta": 109.3}, "sites": [["In", "4a", 0, 0.0855, 0], ["Ga", "4a", 0.0002, 0.4168, -0.0002], ["Ga", "4a", 0.4995, 0.246, 0.9993], ["Sb", "4a", 0.3652, 0.4079, 0.1119], ["Sb", "4a", 0.3684, 0.2412, 0.6294], ["Sb", "4a", 0.3898, 0.0817, 0.1312]], "relaxed_in": "r²SCAN+rVV10", "starting_structure": "a calculated one from the Alexandria database"}, "values": {"host_band_gap_eV": 0.64, "stable_charges": [0], "transition_levels": [], "formation_energy_with_fermi_level_at_valence_band_top_eV": {"0": 0.05}, "formation_energy_with_fermi_level_in_mid_gap_eV": 0.05, "growth_for_these_energies": {"favours_the_defect": "most", "chemical_potentials_from_elements_at_0_K_eV": {"In": 0.0, "Ga": -0.01}, "in_equilibrium_with": ["the phases into which the crystal would decompose, in its place", "solid GaSb from the Materials Project", "solid InSb from the Materials Project"]}}, "ground_state": {"method": "r²SCAN+rVV10", "program": "our DFT code", "energy_above_hull_meV_per_atom": 7, "magnetic_order": "none"}, "notes_on_the_results": {"notes": ["Aligned by the mean electrostatic potential, HSE06's valence-band top lies 0.14 eV below r²SCAN+rVV10's, and its conduction-band bottom 0.20 eV above r²SCAN+rVV10's, whose gap is 0.31 eV with the supercell's settings. These values leave out spin–orbit coupling, which narrows the ground state's gap by 0.22 eV. Unless it is said below, a deep level stays put while those edges move, so its depth changes by that edge's shift.", "The defect is neutral at every Fermi level, with no level in the gap.", "At a charge of 0, it has 4 Sb at 2.78 to 2.81 Å, where Ga had 4 Sb at 2.65 Å.", "These energies put the crystal 7 meV per atom above its competing phases of other formulas, which is within the functional's error, so it is taken as level with them, which narrows the chemical potentials' range or fixes them.", "With the Fermi level at the valence-band top, the formation energy is 3.26 eV at a charge of −2. By these runs that charge is never stable, and in a larger cell the defect may not keep it.", "The remaining notes are on the crystal's structure and ground state.", "In r²SCAN+rVV10, a gap as narrow as this crystal's is often half the real one, or less."]}, "run_times": {"this_property": ["Our DFT code, r²SCAN single point, 2 runs (12 atoms): 6 s (3×3×3 k-mesh) and 38 s (5×5×5 k-mesh) on 4 vCPUs.", "Our DFT code, r²SCAN single point with band energies, 4 runs (12 atoms, 4×4×4 k-mesh): from 13 s (bands at 4 k-points) to 68 s (bands at 94 k-points) on 4 vCPUs, summing to 1.9 min.", "Our DFT code, HSE06 single point with band energies (12 atoms, 36 k-points, bands at 1 k-point): 3.6 min on 16 vCPUs (Intel Xeon).", "Our DFT code, r²SCAN DFPT permittivity and Born charges with their ground state (12 atoms, 3×3×3 k-mesh): 8.5 min on 4 vCPUs (AMD EPYC 9R45).", "Our DFT code, r²SCAN DFPT Γ-point phonons with their ground state (12 atoms, 3×3×3 k-mesh): 3.0 min on one H100 GPU.", "pydefect, finite-size charge corrections, 14 runs: 2 to 3 s each on 4 vCPUs (AMD EPYC), summing to 33 s.", "Its runs, timed or not, include those on the perfect crystal, and any on an element, but not those behind its hull of competing phases."]}}